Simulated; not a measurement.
{"formula": "AgPb5Br12", "space_group": "C2/m", "property": "magnetic ordering temperature, exchange couplings and magnons", "method": {"name": "r²SCAN+rVV10 fit to collinear orders' energies, with a classical Monte Carlo", "program": "The DFT code and UppASD 6.0.2", "known_error": "Our tests had too few crystals with such spins to give its error."}, "notes": ["These values belong to the calculated collinear order, which may well not be the real one, and another order would have others.", "The couplings are from the energies of collinear orders, with the relaxed crystal held. 10 runs were made, in cells of up to 36 atoms. The k-meshes have 16 to 20 points.", "The Curie–Weiss temperature is much rougher than an ordering temperature, and can have the wrong sign where couplings compete.", "With the same couplings, quantum spins S would have mean-field and Curie–Weiss temperatures (S + 1)/S times as large as these classical ones.", "The values leave out spin–orbit coupling.", "The remaining notes are on the crystal's structure and ground state.", "Without a U, the gap in r²SCAN+rVV10 of a compound with moments on an open d shell can be several times too narrow.", "r²SCAN+rVV10 can choose the wrong magnetic order, or give one to a crystal that really has none."], "caution": "Some of these results are doubtful; see the notes after them.", "structure": {"cell": {"a": 7.582, "b": 12.984, "c": 12.769, "beta": 103.51}, "sites": [["Ag", "2a", 0, 0, 0], ["Pb", "2d", 0, 0.5, 0.5], ["Pb", "4g", 0, 0.3398, 0], ["Pb", "4h", 0, 0.1667, 0.5], ["Br", "4i", 0.1158, 0, 0.3654], ["Br", "4i", 0.2902, 0, 0.8637], ["Br", "8j", 0.1957, 0.1437, 0.121], ["Br", "8j", 0.1136, 0.3324, 0.3618]], "relaxed_in": "r²SCAN+rVV10", "starting_structure": "a calculated one from the Alexandria database"}, "values": {"neel_temperature_K": null}, "ground_state": {"method": "r²SCAN+rVV10", "program": "dft", "energy_above_hull_meV_per_atom": 51, "magnetic_order": "antiferromagnetic", "kind_of_order_is_decided_in_this_method": false}, "notes_on_the_results": {"notes": ["The fit is too poor for any of the figures below to be given as a value. Such a misfit comes from couplings of more than two spins, from orbitals that are filled differently in different orders, or from longer couplings than could be fitted.", "They are fitted to E = −Σ J e·e over pairs of unit vectors, so a positive J favours parallel spins. There are 3 couplings, out to 12.8 Å, which take in those of longer bonds. Of the couplings, 1 is too small to tell from none, and taken as none. The fit misses the energies by 0.03 meV per spin, where those energies span 0.49 meV per spin. The spins are Ag 1.0 μB, as their shares of the net moment when all are parallel. Divalent silver is like divalent copper, for which KCuF₃ came out over four times too warm, and it has hardly been tested here.", "The chief couplings in meV, each with the first atom's number of such neighbours and how their spins lie: Ag–Ag +0.04 (4 at 7.52 Å, parallel), −0.16 (2 at 12.77 Å, opposed).", "All of one atom's couplings add up to: Ag +0.47 meV. In such a sum each counts as positive where it favours this order. In the model, parallel spins lie 0.32 meV per spin above this order, with the structure held.", "In the model this order is stable against every small turn, so no spiral, canting or other order lies lower.", "In a classical Monte Carlo (UppASD) it orders at 1.1 K, against 1.8 K in mean field. The order's stiffness depends on distant couplings, which stand in for all longer ones, so the Monte Carlo's figure is rough. The Curie–Weiss temperature is −0.61 K for these classical spins.", "Magnons, by UppASD's linear spin-wave theory without anisotropy: their band is 1.3 meV wide, and long waves travel at 1.2 km/s in the fastest direction and 0.25 in the slowest. But the long waves depend too much on distant couplings for that to be given as a value.", "The remaining notes are on the crystal's structure and ground state.", "The crystal's relaxation moved far from the starting structure.", "The magnetic order is undecided, since the lowest states are too close to rank with confidence. The spins lie 7.5 Å or more apart and hardly couple, so they would be paramagnetic at all but the lowest temperatures.", "The ground state's band edges weren't searched for again with spin–orbit coupling, so its gap with that may be too wide."]}, "run_times": {"this_property": ["r²SCAN+rVV10 single point, 10 runs (36 atoms, spin-polarised): from 19 s to 38 s (both of those: 16 k-points) on 16 vCPUs (Intel Xeon), summing to 4.9 min.", "UppASD, classical Heisenberg Monte Carlo temperature scan with the model's ground state and spin waves (2 spins and 6 couplings per cell, supercells of some thousands of spins): 22 s on 16 vCPUs (AMD EPYC).", "Together these used 85 vCPU-minutes."]}}